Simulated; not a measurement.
{"material": "amorphous In₀.₆Sc₀.₄O₁.₅ on GaN", "family": "amorphous insulators on GaN and silicon carbide", "design": {"channel": "GaN", "host": "In", "guest": "Sc", "share": 0.4, "nitrogen": 0}, "what": "one cell of amorphous In₀.₆Sc₀.₄O₁.₅", "formula": "In28Sc18O69", "method": "Quenched from the melt with the learned potential PET-MAD, which also gave the vibrations, and relaxed with its cell in r²SCAN (our DFT code). The gap with vibrations is from one snapshot, so its difference from the gap at rest is noisy. A gap is at Γ. It passes over one filled level for every 20 anions, and up to as many empty ones that are spread over fewer than ten atoms. The optical permittivity is from r²SCAN in VASP.", "check_against_measurements": {"summary": "Barriers for holes were compared with 18 photoemission values from three groups, mostly of simple oxides on GaN. A change of insulator within one group's values was 0.63 eV off, against 1.03 eV for predicting no change, but among the metal oxides alone it was hardly better than predicting no change. Barriers for electrons failed the same check (1.6 eV off, no better than no change), and oxynitrides, the interface's own dipole and the other properties are unchecked.", "properties": {"barrier for holes": {"bar": "missed, with an error in a change of 0.63 eV, where 0.5 was allowed and predicting no change gives 1.03", "least_change_taken_as_resolved": "0.65 eV"}}, "failed": {"barrier for electrons": "an error in a change of 1.63 eV, against a bar of 0.50 and 1.60 for predicting no change"}}, "known_limit": "Against 12 measured cases on GaN and SiC, ten of this method's conduction edges were within about 0.8 eV, as often high as low. MgO's was about 3 eV too low, and that of an oxide of Al and Ti 1.5 eV too high. So a change in the barrier for electrons between insulators was no better than predicting none.", "caveats": ["By our own rule, a cell is partly crystallised if its cations' strongest Bragg peak is over half a perfect crystal's. Glassy ones have 0.15 to 0.4 of it, and some lie between.", "The hybrid's gaps of these glasses can miss those of real films by about 2 eV either way. Silica's is 9.9 eV against a measured 8.9 (Afanas'ev and Stesmans, 2000), and MgO's barriers on GaN are 2.3 eV for holes and 0.1 for electrons, against a measured 1.2 and 2.8 (Supardan and colleagues, 2019)."], "quench_ps": 14.1, "partly_crystallised": false, "density_g_cm3": 5.385, "optical_permittivity_zz": 4.111, "gap_ev": {"r2scan": 2.302, "hse06": 3.252, "dielectric_dependent_pbe0": 3.921, "dielectric_dependent_pbe0_with_vibrations": 3.636}, "cations": {"In": {"anions_around": 5.25, "median_bond_angstrom": 2.151}, "Sc": {"anions_around": 5.722, "median_bond_angstrom": 2.114}}, "largest_force_left_ev_angstrom": 0.027, "structure_from_learned_potential": {"lattice_angstrom": [[11.716, 0.0, 0.0], [0.0, 11.716, 0.0], [0.0, 0.0, 11.716]], "sites_fractional": [["O", 0.8268, 0.4679, 0.4822], ["O", 0.0836, 0.6425, 0.6484], ["O", 0.4336, 0.7909, 0.4129], ["O", 0.8967, 0.7246, 0.4566], ["In", 0.9991, 0.2781, 0.0549], ["O", 0.7295, 0.3491, 0.7344], ["O", 0.0311, 0.0005, 0.3243], ["In", 0.3176, 0.2532, 0.7642], ["Sc", 0.8765, 0.3858, 0.3142], ["In", 0.6514, 0.0099, 0.6657], ["O", 0.5675, 0.5511, 0.8245], ["In", 0.7821, 0.1039, 0.9212], ["In", 0.6923, 0.6841, 0.7418], ["O", 0.3766, 0.056, 0.3575], ["In", 0.8642, 0.4207, 0.8251], ["O", 0.7463, 0.4548, 0.9596], ["In", 0.5786, 0.7267, 0.2161], ["Sc", 0.6592, 0.6064, 0.9968], ["In", 0.028, 0.9194, 0.8922], ["In", 0.1328, 0.5472, 0.9816], ["O", 0.3331, 0.6747, 0.599], ["O", 0.9797, 0.7923, 0.2299], ["O", 0.0668, 0.7063, 0.9365], ["O", 0.4566, 0.2856, 0.8631], ["In", 0.8434, 0.6805, 0.2698], ["Sc", 0.7397, 0.7993, 0.5034], ["O", 0.6224, 0.0767, 0.354], ["O", 0.617, 0.3659, 0.5249], ["O", 0.6244, 0.6643, 0.5769], ["O", 0.8417, 0.5847, 0.7534], ["O", 0.6583, 0.2319, 0.9625], ["In", 0.1656, 0.4799, 0.6879], ["O", 0.2997, 0.5974, 0.9083], ["Sc", 0.477, 0.7864, 0.5802], ["Sc", 0.5508, 0.8466, 0.9271], ["O", 0.6714, 0.4279, 0.2954], ["Sc", 0.9863, 0.667, 0.7892], ["In", 0.196, 0.3974, 0.2383], ["O", 0.8109, 0.0195, 0.2363], ["O", 0.4832, 0.7757, 0.7586], ["O", 0.2365, 0.2271, 0.2343], ["O", 0.6288, 0.004, 0.9977], ["O", 0.2195, 0.6647, 0.1066], ["O", 0.1473, 0.9314, 0.0225], ["In", 0.1141, 0.6706, 0.2545], ["Sc", 0.5016, 0.944, 0.3727], ["O", 0.8522, 0.3274, 0.1536], ["O", 0.709, 0.1377, 0.5564], ["O", 0.8515, 0.9404, 0.489], ["O", 0.4403, 0.6216, 0.2443], ["Sc", 0.234, 0.7861, 0.9627], ["Sc", 0.7751, 0.2951, 0.5811], ["In", 0.436, 0.3726, 0.535], ["Sc", 0.0115, 0.8635, 0.4224], ["O", 0.6892, 0.7492, 0.9027], ["Sc", 0.9122, 0.9485, 0.6668], ["O", 0.7333, 0.6733, 0.1352], ["O", 0.9643, 0.5526, 0.3016], ["O", 0.9002, 0.9921, 0.9961], ["O", 0.9375, 0.2721, 0.6466], ["In", 0.3086, 0.0797, 0.5189], ["In", 0.2174, 0.1008, 0.015], ["O", 0.4499, 0.307, 0.3582], ["In", 0.4985, 0.1244, 0.9345], ["O", 0.0312, 0.0461, 0.767], ["O", 0.3796, 0.8742, 0.9459], ["O", 0.5282, 0.001, 0.7947], ["O", 0.1355, 0.2337, 0.9317], ["O", 0.2122, 0.8327, 0.7942], ["O", 0.904, 0.2559, 0.9021], ["O", 0.751, 0.8418, 0.6657], ["O", 0.3399, 0.9264, 0.605], ["O", 0.0611, 0.903, 0.5764], ["In", 0.6267, 0.2582, 0.3711], ["In", 0.3364, 0.6443, 0.4064], ["In", 0.6049, 0.3775, 0.8523], ["Sc", 0.7897, 0.0726, 0.4036], ["O", 0.5147, 0.706, 0.0371], ["O", 0.213, 0.5421, 0.3322], ["In", 0.9786, 0.5732, 0.4946], ["Sc", 0.4916, 0.4547, 0.2572], ["O", 0.3896, 0.2139, 0.6023], ["In", 0.9647, 0.9684, 0.1594], ["O", 0.3455, 0.4469, 0.6873], ["In", 0.6513, 0.0431, 0.1701], ["O", 0.1027, 0.4535, 0.5259], ["O", 0.589, 0.2213, 0.1851], ["O", 0.3536, 0.4219, 0.1548], ["In", 0.4081, 0.6058, 0.7622], ["Sc", 0.1035, 0.1516, 0.3048], ["O", 0.035, 0.3093, 0.3395], ["In", 0.0661, 0.2837, 0.5272], ["O", 0.9413, 0.8247, 0.7766], ["O", 0.0463, 0.4825, 0.8321], ["Sc", 0.3563, 0.9352, 0.7857], ["O", 0.7971, 0.051, 0.7582], ["O", 0.1556, 0.1457, 0.4731], ["O", 0.3853, 0.1108, 0.0732], ["O", 0.5642, 0.4767, 0.0893], ["Sc", 0.6587, 0.5302, 0.4594], ["O", 0.687, 0.6893, 0.363], ["O", 0.3122, 0.0917, 0.8455], ["O", 0.5581, 0.8984, 0.2203], ["In", 0.4061, 0.1862, 0.231], ["In", 0.3891, 0.5791, 0.0716], ["In", 0.1912, 0.7924, 0.6138], ["O", 0.1607, 0.2931, 0.6962], ["O", 0.5897, 0.9086, 0.5228], ["O", 0.4714, 0.5193, 0.4375], ["Sc", 0.0339, 0.2078, 0.7886], ["O", 0.0858, 0.4292, 0.1003], ["O", 0.0593, 0.1289, 0.1321], ["O", 0.8128, 0.2459, 0.398], ["O", 0.1568, 0.7512, 0.4145], ["Sc", 0.6894, 0.3509, 0.1]]}, "structure_after_r2scan": {"lattice_angstrom": [[11.442, -0.122, 0.481], [-0.122, 11.687, 0.025], [0.481, 0.025, 11.848]], "sites_fractional": [["O", 0.8163, 0.4648, 0.4798], ["O", 0.0876, 0.6548, 0.6754], ["O", 0.4499, 0.7794, 0.4149], ["O", 0.9151, 0.7227, 0.4634], ["In", 0.9966, 0.277, 0.0394], ["O", 0.7124, 0.3585, 0.7274], ["O", 0.0681, 0.9898, 0.3012], ["In", 0.2993, 0.2469, 0.775], ["Sc", 0.8741, 0.393, 0.3068], ["In", 0.6664, 0.9955, 0.6707], ["O", 0.5621, 0.5552, 0.8341], ["In", 0.7824, 0.0969, 0.9169], ["In", 0.686, 0.6801, 0.738], ["O", 0.3588, 0.0475, 0.3774], ["In", 0.8624, 0.4126, 0.8024], ["O", 0.7532, 0.4603, 0.9458], ["In", 0.5745, 0.7347, 0.2324], ["Sc", 0.664, 0.6076, 0.0009], ["In", 0.0472, 0.9398, 0.876], ["In", 0.1208, 0.55, 0.9833], ["O", 0.3312, 0.6706, 0.6072], ["O", 0.9857, 0.7932, 0.2355], ["O", 0.0528, 0.7072, 0.9493], ["O", 0.4436, 0.2815, 0.8648], ["In", 0.845, 0.6794, 0.2512], ["Sc", 0.7557, 0.7973, 0.4977], ["O", 0.6162, 0.0815, 0.3614], ["O", 0.6032, 0.3546, 0.5207], ["O", 0.6276, 0.6587, 0.5759], ["O", 0.8483, 0.584, 0.7189], ["O", 0.6541, 0.2315, 0.9529], ["In", 0.165, 0.4907, 0.6914], ["O", 0.2937, 0.6051, 0.9127], ["Sc", 0.4849, 0.776, 0.5785], ["Sc", 0.5592, 0.8457, 0.9364], ["O", 0.6712, 0.4344, 0.2966], ["Sc", 0.9714, 0.676, 0.8092], ["In", 0.192, 0.3931, 0.2304], ["O", 0.82, 0.0135, 0.2424], ["O", 0.4916, 0.772, 0.7548], ["O", 0.2371, 0.2231, 0.2363], ["O", 0.6355, 0.0005, 0.0054], ["O", 0.2112, 0.6666, 0.1103], ["O", 0.1381, 0.9368, 0.0267], ["In", 0.1108, 0.6562, 0.2674], ["Sc", 0.4943, 0.9488, 0.3931], ["O", 0.8506, 0.3263, 0.1485], ["O", 0.7132, 0.1309, 0.5656], ["O", 0.873, 0.9446, 0.4831], ["O", 0.4372, 0.6193, 0.2475], ["Sc", 0.2248, 0.7886, 0.9745], ["Sc", 0.7607, 0.2966, 0.5763], ["In", 0.4184, 0.3567, 0.5345], ["Sc", 0.0359, 0.8625, 0.4095], ["O", 0.7026, 0.7456, 0.8955], ["Sc", 0.9319, 0.9517, 0.6538], ["O", 0.7299, 0.6868, 0.1309], ["O", 0.9572, 0.5477, 0.2661], ["O", 0.9111, 0.0023, 0.9896], ["O", 0.9253, 0.2938, 0.6505], ["In", 0.2568, 0.0604, 0.5343], ["In", 0.2185, 0.1075, 0.0214], ["O", 0.4416, 0.3033, 0.3535], ["In", 0.4975, 0.1243, 0.9371], ["O", 0.0597, 0.0533, 0.7374], ["O", 0.382, 0.8642, 0.9478], ["O", 0.5444, 0.9943, 0.8084], ["O", 0.1416, 0.2254, 0.9088], ["O", 0.2087, 0.8468, 0.8076], ["O", 0.8994, 0.2528, 0.897], ["O", 0.764, 0.836, 0.661], ["O", 0.351, 0.9223, 0.6105], ["O", 0.103, 0.9208, 0.5556], ["In", 0.6247, 0.2622, 0.3603], ["In", 0.3295, 0.6403, 0.4115], ["In", 0.5911, 0.3816, 0.8589], ["Sc", 0.7825, 0.0712, 0.4115], ["O", 0.5182, 0.7088, 0.045], ["O", 0.2135, 0.5294, 0.3338], ["In", 0.9403, 0.5764, 0.5508], ["Sc", 0.4853, 0.4528, 0.2529], ["O", 0.3572, 0.1993, 0.6048], ["In", 0.9787, 0.9642, 0.1504], ["O", 0.3444, 0.4448, 0.6949], ["In", 0.6625, 0.0403, 0.1751], ["O", 0.0873, 0.4787, 0.539], ["O", 0.5952, 0.2146, 0.1829], ["O", 0.3554, 0.4267, 0.1446], ["In", 0.4066, 0.6027, 0.7653], ["Sc", 0.0923, 0.1552, 0.3036], ["O", 0.0336, 0.3238, 0.3378], ["In", 0.0623, 0.3083, 0.5204], ["O", 0.9617, 0.8353, 0.7681], ["O", 0.0332, 0.4888, 0.8379], ["Sc", 0.3712, 0.9309, 0.7891], ["O", 0.8175, 0.0495, 0.7524], ["O", 0.1225, 0.153, 0.4738], ["O", 0.3838, 0.105, 0.082], ["O", 0.5756, 0.4708, 0.0922], ["Sc", 0.6471, 0.5261, 0.4549], ["O", 0.6952, 0.6913, 0.3635], ["O", 0.3212, 0.0823, 0.8563], ["O", 0.5523, 0.9064, 0.2335], ["In", 0.4032, 0.1664, 0.244], ["In", 0.3806, 0.5904, 0.077], ["In", 0.197, 0.7966, 0.6323], ["O", 0.1535, 0.3064, 0.6871], ["O", 0.6043, 0.9044, 0.5226], ["O", 0.4611, 0.5119, 0.4413], ["Sc", 0.0268, 0.2103, 0.7725], ["O", 0.0989, 0.4144, 0.0871], ["O", 0.0578, 0.1411, 0.129], ["O", 0.8097, 0.2434, 0.3936], ["O", 0.1757, 0.7502, 0.4018], ["Sc", 0.6952, 0.3452, 0.0855]]}, "run_times": ["r²SCAN and HSE06 on the channel's crystal in our DFT code (4 atoms): 11 s on 16 vCPUs (Intel Xeon).", "melt, quench and vibrations of the glass with PET-MAD, 6 runs (115 atoms): 2,616 to 2,950 s each on 4 vCPUs (AMD EPYC).", "r²SCAN relaxation of the glass in our DFT code, 6 runs (115 atoms): 189 to 421 s each on 16 vCPUs (AMD EPYC, Intel Xeon).", "levels of the glass in our DFT code, once with HSE06 and twice with dielectric-dependent PBE0, 6 runs (115 atoms): 357 to 938 s each on 16 vCPUs (AMD EPYC, Intel Xeon).", "melt and quench of the insulator on the channel with PET-MAD, 10 runs (297 atoms): 809 to 1,800 s each on 16 vCPUs (AMD EPYC, Intel Xeon).", "r²SCAN relaxation of the stack in our DFT code, 10 runs (387 atoms): 400 to 753 s each on 16 vCPUs (AMD EPYC, Intel Xeon)."]}